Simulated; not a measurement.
{"formula": "Sr2Cr3As2O2", "space_group": "I4/mmm", "property": "phonon-limited electrical resistivity", "method": {"name": "An attempt at harmonic phonons and their coupling to each spin's electrons by linear response in PBEsol, without spin–orbit coupling", "program": "dft", "known_error": "It leaves out magnons and disorder of the spins, and in our tests it gave 0.24 to 0.79 times the measured resistivities of seven magnets that are ordered at 300 K, and Fe's current a polarisation of 21%, against 77% measured in a film (arXiv:2412.20531)."}, "notes": ["It's in PBEsol since we don't run r²SCAN's linear response on magnets.", "The remaining notes are on the crystal's structure and ground state.", "r²SCAN can give a metal moments that are too large, or that the real one lacks, and can choose the wrong order.", "r²SCAN's large moments on Cr made several metals' volumes over 5% too large in our tests."], "values": {"resistivity_300K_microohm_cm": null}, "structure": {"cell": {"a": 4.043, "c": 18.728}, "sites": [["Sr", "4e", 0, 0, 0.4118], ["Cr", "2a", 0, 0, 0], ["Cr", "4d", 0, 0.5, 0.25], ["As", "4e", 0, 0, 0.1678], ["O", "4c", 0, 0.5, 0]], "relaxed_in": "r²SCAN", "starting_structure": "a calculated one from the Open Quantum Materials Database"}, "ground_state": {"method": "r²SCAN", "program": "dft", "energy_above_hull_meV_per_atom": 0, "magnetic_order": "antiferromagnetic"}, "notes_on_the_results": {"notes": ["No value is given. Its phonons are real at the calculated wavevectors but come out imaginary between them, which can be a sign of a nearly unstable crystal, or only of interpolating a magnet's phonons. One such is 2.5i meV, at q = (0.21, 0, 0) in the reciprocal axes of the cell that is given, as folded into the magnetic cell's zone, which may be a real instability or the interpolation's fault. There were 2 runs, in which the phonons' mesh, the k-points and the Fermi surface's mesh stood for supercells of the following widths. At 12, 35 and 95 Å, some phonons came out imaginary between the calculated wavevectors. At 14, 28 and 114 Å, the same happened. No larger mesh was tried, by our limits on a calculation's memory and time. For the linear response, the crystal was first relaxed again in PBEsol, where its volume is 5.8% smaller. The moments within its atoms' spheres are 22% below the ground state's."]}, "run_times": {"this_property": ["PBEsol single point (18 atoms, 30 k-points, spin-polarised): 9 s on 4 vCPUs (AMD EPYC).", "PBEsol single point (18 atoms, 324 k-points, spin-polarised): 18 s on 16 vCPUs (AMD EPYC).", "PBEsol relaxation (18 atoms, 128 k-points, spin-polarised, 6 steps): 18 s on 16 vCPUs (Intel Xeon).", "PBEsol DFPT electron–phonon coupling with its ground state and Boltzmann resistivity, stopped early after an imaginary phonon, 2 runs (18 atoms, spin-polarised): 1.9 h (96 k-points, 12-point q-mesh) and 2.2 h (243 k-points, 9-point q-mesh) on 60 vCPUs (AMD EPYC).", "Together these used 243 vCPU-hours."]}}